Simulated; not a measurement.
{"formula": "CuIn5S8", "space_group": "C2", "property": "band gap under pressure", "method": {"name": "r²SCAN, from cells of slightly less and more volume with the shape and atoms relaxed, at 0 K", "program": "dft", "known_error": "In our tests of r²SCAN on nine mostly stiff crystals without moments, the gap's dE/d ln V was on average 1.0 eV from the measured one and its dE/dP 7 meV per GPa, though a soft crystal's error per GPa can be many times that."}, "notes": ["The remaining notes are on the crystal's structure and ground state.", "r²SCAN puts Cu's and Ag's filled d levels too high, so such a compound's gap is typically 0.6 to 1.1 eV too narrow, and can close."], "structure": {"cell": {"a": 7.888, "b": 11.214, "c": 7.883, "beta": 90.17}, "sites": [["Cu", "2a", 0, 0, 0], ["In", "2a", 0, 0.5105, 0], ["In", "2b", 0, 0.501, 0.5], ["In", "2b", 0, 0.9907, 0.5], ["In", "4c", 0.2386, 0.7513, 0.2351], ["S", "4c", 0.0124, 0.3679, 0.2484], ["S", "4c", 0.0146, 0.8768, 0.765], ["S", "4c", 0.2346, 0.1233, 0.0143], ["S", "4c", 0.2483, 0.1335, 0.4899]], "relaxed_in": "r²SCAN", "starting_structure": "a guess, made by putting other elements into another crystal's structure, and relaxing or resizing it with learned potentials"}, "values": {"gap_slope_with_pressure_meV_per_GPa": 34.6, "gap_slope_with_log_volume_eV": -1.23, "least_direct_gap_slope_with_log_volume_eV": -1.19, "hydrostatic_bulk_modulus_GPa": 35.4}, "measured": ["Measured on CuIn5S8 (spinel, Fd-3m): pressure slope of the gap 61 meV/GPa (298 K, indirect gap, optical absorption)."], "ground_state": {"method": "r²SCAN", "program": "dft", "energy_above_hull_meV_per_atom": 37, "band_gap_eV": 0.65, "magnetic_order": "none"}, "notes_on_the_results": {"notes": ["With 2% less and more volume (steps of 0.02 in ln V), and the shape and atoms relaxed, the pressure changes by +0.74 and −0.68 GPa, which is a bulk modulus of 35.4 GPa. Each 1% of volume changes a by 0.33%, b by 0.33% and c by 0.34%, and the angles too.", "The r²SCAN gap changes by +24 meV when squeezed and by −25 meV when stretched, so dE/d ln V is −1.23 eV and dE/dP is 34.6 meV per GPa.", "The least direct gap changes by +24 meV when squeezed and by −24 meV when stretched, so its dE/d ln V is −1.19 eV and its dE/dP is 33.7 meV per GPa.", "The remaining notes are on the crystal's structure and ground state.", "The crystal lies 37 meV per atom above another structure of this formula, one from the Materials Project in space group F-43m."]}, "run_times": {"this_property": ["r²SCAN relaxation in a fixed cell, 9 runs (14 atoms, 128 k-points): from 12 s (1 step) to 42 s (5 steps) on 16 vCPUs (AMD EPYC), summing to 3.7 min.", "r²SCAN single point with band energies, 3 runs (14 atoms, 60 k-points, bands at 43 k-points): 9 to 12 s each on 16 vCPUs (AMD EPYC), summing to 32 s.", "Together these used 67 vCPU-minutes."]}}